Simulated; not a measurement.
{"material": "NiAl(110) on La-ended La₂SiO₅(010) (X1 oxyorthosilicate structure)", "family": "metal films on ceramics with which they would react", "design": {"metal": "NiAl(110)", "substrate": "La2SiO5(010):La"}, "interface": "NiAl(110) on La-ended La₂SiO₅(010) (X1 oxyorthosilicate structure)", "metal_structure": "caesium chloride", "model": "A clean film on a clean face, at 0 K. It is strained to a common cell with at least six of its atoms to a layer, and never to a smaller one or a multiple of that, even where the two lattices match, so it usually meets the face at many different sites. The work of adhesion is the work to part them, or twice the metal's surface energy if that is less. The contact angle follows from it by the Young–Dupré equation.", "method": "r²SCAN+rVV10 with PAW at 450 eV, in the DFT code. The learned potential PET-MAD searched for the face's reconstruction and the film's placing, and DFT relaxed the lowest that it found, with the ceramic's lower half held and the film's outer layers rigid. There is no dipole correction. Each material's crystal and surface energy, and an insulator's band edges, were calculated once beforehand, and aren't among this design's timed runs.", "check_against_measurements": {"summary": "This method failed its check. On 45 pairs that would react, changes in the work of adhesion were 1.3 J/m² from those of liquid drops, mostly read at second hand, where 0.45 was allowed and predicting none gives 0.94. Under half of the large changes had the right sign. The drops' works were divided by 0.78, for temperature. A real drop lies on the products of its reaction, while this film lies on the unreacted crystal. The angle was not scored, and the height and any barrier are unchecked.", "properties": {}}, "warnings": ["This face's ending names its highest atoms, or an ionic crystal's highest cation, which needn't make up its whole outer plane.", "The film is perfectly ordered, and none of its elements is let gather at a face. Its contact angle is only formal."], "caution": "Some of these results are doubtful; see the notes after them.", "work_of_adhesion_J_per_m2": 1.03, "work_to_part_J_per_m2": 1.03, "work_to_part_before_sides_relax_J_per_m2": 1.94, "work_to_part_by_PET_MAD_J_per_m2": 0.69, "given_back_as_sides_relax_J_per_m2": {"film": 0.43, "ceramic": 0.48}, "contact_angle_degrees": 119, "metal_surface_energy_J_per_m2": 2.0, "ceramic_surface_energy_mean_of_both_faces_J_per_m2": 1.41, "first_layer_above_highest_ceramic_atom_angstrom": 2.21, "first_layer_to_nearest_ceramic_atom": {"Al–La": {"least_angstrom": 2.94, "mean_angstrom": 3.44, "film_atoms": 11, "film_atoms_near_the_least": 5, "near_means_within_angstrom": 0.35}, "Al–O": {"least_angstrom": 1.79, "mean_angstrom": 2.9, "film_atoms": 11, "film_atoms_near_the_least": 5, "near_means_within_angstrom": 0.35}, "Al–Si": {"least_angstrom": 4.83, "mean_angstrom": 5.53, "film_atoms": 11, "film_atoms_near_the_least": 4, "near_means_within_angstrom": 0.35}, "Ni–La": {"least_angstrom": 2.88, "mean_angstrom": 3.71, "film_atoms": 11, "film_atoms_near_the_least": 2, "near_means_within_angstrom": 0.35}, "Ni–O": {"least_angstrom": 3.23, "mean_angstrom": 3.42, "film_atoms": 11, "film_atoms_near_the_least": 10, "near_means_within_angstrom": 0.35}, "Ni–Si": {"least_angstrom": 5.07, "mean_angstrom": 5.89, "film_atoms": 11, "film_atoms_near_the_least": 3, "near_means_within_angstrom": 0.35}}, "in_the_top_angstrom_of_a_cell_of_the_bare_face": "2 La and 4 O", "area_angstrom2": 123.8, "film_principal_strains": [0.0258, -0.0494], "angle_as_laid_between_film_shortest_in_plane_bond_and_face_shortest_repeat_degrees": 19.3, "k_mesh": [4, 2, 1], "electron_barrier_with_HSE06_edges_eV": 2.13, "ceramic_HSE06_gap_on_its_mesh_eV": 6.28, "barrier_range_over_the_middle_atoms_eV": 0.77, "barrier_definition": "The bulk's HSE06 conduction edge, lined up on the electrostatic potential at the slab's middle atoms, less the slab's r²SCAN+rVV10 Fermi level. The range is the span of those atoms' line-ups. That span is between single sites of a thin, relaxed slab, and isn't the mean's error. In 173 test designs the innermost atoms alone moved the mean by at most about 0.25 eV.", "bulk_HSE06_and_r2SCAN_edges_seconds_on_16_CPUs": 377, "crystals": ["La₂SiO₅ is indexed in P21/c, with a = 9.288 Å, b = 7.463 Å, c = 7.031 Å, β = 108.5°, as DFT relaxed it. It started from the Materials Project's entry mp-5152, which PET-MAD relaxed first.", "NiAl is indexed in Pm-3m, with a = 2.857 Å, as DFT relaxed it. It started from the Crystallography Open Database's entry 9008802, which PET-MAD relaxed first."], "structure_relaxed_by_PET_MAD": {"cell_angstrom": [[7.031, 0.0, 0.0], [-1.126, 17.612, 0.0], [0.0, 0.0, 34.092]], "elements": ["La", "La", "O", "O", "O", "O", "La", "La", "O", "O", "O", "O", "La", "La", "O", "O", "O", "O", "La", "La", "Si", "Si", "O", "O", "O", "O", "O", "O", "O", "O", "Si", "Si", "La", "La", "O", "O", "O", "O", "La", "La", "O", "O", "O", "O", "La", "La", "O", "O", "O", "O", "La", "La", "Si", "Si", "O", "O", "O", "O", "O", "O", "O", "O", "Si", "Si", "La", "La", "O", "O", "O", "O", "La", "La", "O", "O", "O", "O", "La", "La", "O", "O", "O", "O", "La", "La", "Si", "Si", "O", "O", "O", "O", "O", "O", "O", "O", "Si", "Si", "La", "La", "O", "O", "O", "O", "La", "La", "O", "O", "O", "O", "La", "La", "O", "O", "O", "O", "La", "La", "Si", "Si", "O", "O", "O", "O", "O", "O", "O", "O", "Si", "Si", "Al", "Al", "Al", "Al", "Al", "Al", "Al", "Al", "Al", "Al", "Al", "Ni", "Ni", "Ni", "Ni", "Ni", "Ni", "Ni", "Ni", "Ni", "Ni", "Ni", "Al", "Al", "Al", "Al", "Al", "Al", "Al", "Al", "Al", "Al", "Al", "Ni", "Ni", "Ni", "Ni", "Ni", "Ni", "Ni", "Ni", "Ni", "Ni", "Ni", "Al", "Al", "Al", "Al", "Al", "Al", "Al", "Al", "Al", "Al", "Al", "Ni", "Ni", "Ni", "Ni", "Ni", "Ni", "Ni", "Ni", "Ni", "Ni", "Ni", "Al", "Al", "Al", "Al", "Al", "Al", "Al", "Al", "Al", "Al", "Al", "Ni", "Ni", "Ni", "Ni", "Ni", "Ni", "Ni", "Ni", "Ni", "Ni", "Ni"], "positions_angstrom": [[6.174, 13.401, 19.808], [3.207, 4.074, 19.838], [1.153, 14.409, 19.361], [5.12, 5.63, 19.984], [3.772, 13.346, 20.178], [0.956, 3.178, 19.809], [1.29, 16.558, 19.611], [5.404, 8.004, 19.65], [0.053, 9.42, 18.752], [4.113, 0.577, 18.761], [3.197, 8.663, 19.888], [-1.063, 15.897, 20.078], [4.87, 16.445, 17.972], [1.936, 7.766, 18.139], [0.413, 12.034, 18.074], [4.589, 3.194, 18.119], [5.08, 14.158, 17.82], [2.164, 5.331, 18.161], [2.7, 13.259, 18.156], [-0.208, 4.416, 18.25], [0.332, 10.489, 17.588], [4.423, 1.643, 17.603], [2.684, 15.708, 17.492], [-0.299, 6.855, 17.679], [0.242, 16.625, 17.318], [4.305, 7.736, 17.351], [1.699, 9.981, 16.839], [5.771, 1.162, 16.815], [6.204, 10.512, 16.413], [3.245, 1.784, 16.453], [1.434, 15.85, 16.438], [5.547, 6.998, 16.539], [5.991, 12.986, 16.055], [3.034, 4.264, 16.132], [3.731, 12.127, 16.067], [0.76, 3.435, 16.187], [1.113, 14.311, 16.011], [5.248, 5.439, 16.145], [3.948, 9.745, 15.754], [1.002, 0.993, 15.771], [5.224, 16.775, 15.132], [2.26, 7.951, 15.138], [1.711, 16.795, 15.163], [5.86, 7.893, 15.238], [0.432, 9.749, 14.356], [4.503, 0.975, 14.358], [4.802, 14.251, 14.258], [1.868, 5.429, 14.286], [0.28, 12.136, 14.2], [4.338, 3.396, 14.275], [2.49, 13.101, 14.264], [6.561, 4.331, 14.29], [4.998, 15.823, 13.848], [2.045, 7.003, 13.855], [2.632, 10.592, 13.777], [6.715, 1.823, 13.794], [5.092, 9.966, 13.532], [2.147, 1.199, 13.535], [3.739, 16.406, 12.986], [0.783, 7.557, 12.981], [-0.805, 15.791, 12.764], [3.276, 6.972, 12.775], [3.848, 10.58, 12.667], [0.895, 1.774, 12.667], [-0.699, 13.325, 12.341], [3.38, 4.519, 12.341], [1.567, 14.212, 12.32], [5.646, 5.406, 12.32], [4.031, 12.16, 12.268], [1.079, 3.354, 12.268], [1.403, 16.638, 12.122], [5.482, 7.832, 12.122], [-0.038, 9.695, 11.376], [4.041, 0.889, 11.376], [3.566, 9.663, 11.379], [0.614, 0.857, 11.379], [4.924, 16.457, 10.564], [1.971, 7.651, 10.564], [0.673, 12.131, 10.448], [4.752, 3.325, 10.448], [5.1, 14.088, 10.501], [2.148, 5.282, 10.501], [2.81, 13.415, 10.467], [-0.143, 4.609, 10.467], [0.323, 10.572, 10.079], [4.402, 1.766, 10.079], [2.702, 15.889, 9.864], [-0.251, 7.083, 9.864], [0.261, 16.396, 10.015], [4.339, 7.59, 10.015], [1.501, 9.789, 9.232], [5.58, 0.983, 9.232], [6.16, 10.721, 8.947], [3.207, 1.915, 8.947], [1.354, 15.91, 8.93], [5.432, 7.104, 8.93], [6.147, 13.187, 8.369], [3.194, 4.381, 8.369], [3.709, 12.384, 8.479], [0.756, 3.578, 8.479], [1.309, 14.39, 8.367], [5.388, 5.584, 8.367], [3.894, 10.088, 8.968], [0.941, 1.282, 8.968], [5.524, 15.648, 8.183], [2.572, 6.842, 8.183], [1.241, 17.03, 7.728], [5.32, 8.224, 7.728], [0.509, 9.664, 6.802], [4.588, 0.858, 6.802], [5.055, 13.892, 6.354], [2.102, 5.086, 6.354], [0.898, 11.998, 6.811], [4.977, 3.192, 6.811], [2.644, 13.29, 6.644], [6.723, 4.484, 6.644], [5.242, 15.512, 6.583], [2.289, 6.706, 6.583], [3.21, 9.609, 6.786], [0.258, 0.803, 6.786], [5.569, 9.374, 5.5], [2.617, 0.568, 5.5], [3.898, 16.265, 6.141], [0.946, 7.459, 6.141], [-0.388, 16.039, 5.8], [3.69, 7.233, 5.8], [4.414, 8.622, 6.276], [0.335, 17.428, 6.276], [6.419, 20.382, 21.51], [8.8, 21.877, 22.758], [6.616, 24.976, 22.446], [11.24, 23.291, 21.851], [8.967, 26.593, 21.671], [6.927, 29.814, 22.517], [11.533, 28.259, 22.477], [9.313, 31.355, 21.875], [7.239, 34.71, 22.66], [11.778, 33.416, 21.929], [10.816, 18.561, 22.41], [6.196, 18.184, 22.612], [8.552, 19.51, 22.606], [6.45, 22.569, 22.649], [11.142, 20.946, 22.596], [8.99, 24.273, 22.642], [6.816, 27.391, 22.624], [11.3, 25.786, 22.584], [9.176, 28.908, 22.644], [7.031, 32.274, 22.607], [11.721, 30.804, 22.665], [9.424, 33.711, 22.623], [7.359, 18.677, 24.597], [9.828, 20.215, 24.564], [7.681, 23.456, 24.571], [12.263, 21.816, 24.532], [10.142, 25.046, 24.549], [8.002, 28.212, 24.559], [5.551, 26.625, 24.532], [10.447, 29.847, 24.504], [8.306, 33.012, 24.57], [5.894, 31.468, 24.578], [10.794, 34.646, 24.457], [12.085, 19.421, 24.605], [7.513, 21.04, 24.63], [12.418, 24.224, 24.572], [10.018, 22.652, 24.636], [7.847, 25.828, 24.568], [5.709, 29.041, 24.592], [10.31, 27.437, 24.586], [8.181, 30.631, 24.547], [6.008, 33.867, 24.593], [10.616, 32.254, 24.52], [9.645, 17.824, 24.611], [6.286, 20.232, 26.572], [8.741, 21.833, 26.572], [6.618, 25.035, 26.572], [11.195, 23.434, 26.572], [9.073, 26.636, 26.572], [6.95, 29.839, 26.572], [11.527, 28.238, 26.572], [9.405, 31.44, 26.572], [7.283, 34.642, 26.572], [11.86, 33.041, 26.572], [10.863, 18.631, 26.572], [6.12, 17.83, 26.572], [8.575, 19.432, 26.572], [6.452, 22.634, 26.572], [11.029, 21.033, 26.572], [8.907, 24.235, 26.572], [6.784, 27.437, 26.572], [11.361, 25.836, 26.572], [9.239, 29.038, 26.572], [7.117, 32.24, 26.572], [11.694, 30.639, 26.572], [9.571, 33.841, 26.572], [7.348, 18.631, 28.592], [9.802, 20.232, 28.592], [7.68, 23.434, 28.592], [12.256, 21.833, 28.592], [10.134, 25.035, 28.592], [8.012, 28.238, 28.592], [5.557, 26.636, 28.592], [10.466, 29.839, 28.592], [8.344, 33.041, 28.592], [5.889, 31.44, 28.592], [10.798, 34.642, 28.592], [12.09, 19.432, 28.592], [7.514, 21.033, 28.592], [12.422, 24.235, 28.592], [9.968, 22.634, 28.592], [7.846, 25.836, 28.592], [5.723, 29.038, 28.592], [10.3, 27.437, 28.592], [8.178, 30.639, 28.592], [6.055, 33.841, 28.592], [10.632, 32.24, 28.592], [9.636, 17.83, 28.592]]}, "structure_relaxed_by_DFT": {"cell_angstrom": [[7.031, 0.0, 0.0], [-1.126, 17.612, 0.0], [0.0, 0.0, 34.092]], "elements": ["La", "La", "O", "O", "O", "O", "La", "La", "O", "O", "O", "O", "La", "La", "O", "O", "O", "O", "La", "La", "Si", "Si", "O", "O", "O", "O", "O", "O", "O", "O", "Si", "Si", "La", "La", "O", "O", "O", "O", "La", "La", "O", "O", "O", "O", "La", "La", "O", "O", "O", "O", "La", "La", "Si", "Si", "O", "O", "O", "O", "O", "O", "O", "O", "Si", "Si", "La", "La", "O", "O", "O", "O", "La", "La", "O", "O", "O", "O", "La", "La", "O", "O", "O", "O", "La", "La", "Si", "Si", "O", "O", "O", "O", "O", "O", "O", "O", "Si", "Si", "La", "La", "O", "O", "O", "O", "La", "La", "O", "O", "O", "O", "La", "La", "O", "O", "O", "O", "La", "La", "Si", "Si", "O", "O", "O", "O", "O", "O", "O", "O", "Si", "Si", "Al", "Al", "Al", "Al", "Al", "Al", "Al", "Al", "Al", "Al", "Al", "Ni", "Ni", "Ni", "Ni", "Ni", "Ni", "Ni", "Ni", "Ni", "Ni", "Ni", "Al", "Al", "Al", "Al", "Al", "Al", "Al", "Al", "Al", "Al", "Al", "Ni", "Ni", "Ni", "Ni", "Ni", "Ni", "Ni", "Ni", "Ni", "Ni", "Ni", "Al", "Al", "Al", "Al", "Al", "Al", "Al", "Al", "Al", "Al", "Al", "Ni", "Ni", "Ni", "Ni", "Ni", "Ni", "Ni", "Ni", "Ni", "Ni", "Ni", "Al", "Al", "Al", "Al", "Al", "Al", "Al", "Al", "Al", "Al", "Al", "Ni", "Ni", "Ni", "Ni", "Ni", "Ni", "Ni", "Ni", "Ni", "Ni", "Ni"], "positions_angstrom": [[6.19, 13.422, 19.786], [3.19, 4.076, 19.817], [1.179, 14.419, 19.353], [5.204, 5.612, 19.962], [3.781, 13.383, 20.166], [0.933, 3.146, 19.799], [1.301, 16.573, 19.599], [5.392, 7.996, 19.632], [0.069, 9.41, 18.745], [4.132, 0.595, 18.768], [3.184, 8.671, 19.849], [-1.06, 15.897, 20.093], [4.859, 16.455, 18.027], [1.934, 7.773, 18.094], [0.418, 12.04, 18.059], [4.585, 3.209, 18.084], [5.068, 14.182, 17.798], [2.147, 5.338, 18.154], [2.705, 13.26, 18.153], [-0.226, 4.426, 18.262], [0.336, 10.489, 17.585], [4.43, 1.646, 17.593], [2.687, 15.725, 17.46], [-0.295, 6.857, 17.622], [0.235, 16.639, 17.286], [4.303, 7.754, 17.3], [1.696, 9.988, 16.811], [5.775, 1.156, 16.805], [6.193, 10.511, 16.421], [3.241, 1.766, 16.451], [1.435, 15.86, 16.41], [5.545, 7.006, 16.489], [6.001, 12.994, 16.061], [3.034, 4.249, 16.129], [3.734, 12.126, 16.071], [0.76, 3.427, 16.178], [1.117, 14.312, 15.995], [5.226, 5.447, 16.103], [3.946, 9.747, 15.738], [0.989, 0.981, 15.752], [5.195, 16.787, 15.114], [2.232, 7.96, 15.134], [1.696, 16.792, 15.118], [5.853, 7.898, 15.18], [0.435, 9.75, 14.366], [4.505, 0.963, 14.367], [4.799, 14.243, 14.252], [1.856, 5.427, 14.286], [0.273, 12.148, 14.189], [4.323, 3.393, 14.255], [2.497, 13.101, 14.266], [6.56, 4.324, 14.295], [4.992, 15.819, 13.84], [2.038, 7.001, 13.852], [2.63, 10.598, 13.772], [6.71, 1.826, 13.785], [5.093, 9.96, 13.524], [2.145, 1.186, 13.526], [3.737, 16.392, 12.956], [0.787, 7.558, 12.955], [-0.804, 15.785, 12.756], [3.28, 6.97, 12.776], [3.848, 10.58, 12.667], [0.895, 1.774, 12.667], [-0.699, 13.325, 12.341], [3.38, 4.519, 12.341], [1.567, 14.212, 12.32], [5.646, 5.406, 12.32], [4.031, 12.16, 12.268], [1.079, 3.354, 12.268], [1.403, 16.638, 12.122], [5.482, 7.832, 12.122], [-0.038, 9.695, 11.376], [4.041, 0.889, 11.376], [3.566, 9.663, 11.379], [0.614, 0.857, 11.379], [4.924, 16.457, 10.564], [1.971, 7.651, 10.564], [0.673, 12.131, 10.448], [4.752, 3.325, 10.448], [5.1, 14.088, 10.501], [2.148, 5.282, 10.501], [2.81, 13.415, 10.467], [-0.143, 4.609, 10.467], [0.323, 10.572, 10.079], [4.402, 1.766, 10.079], [2.702, 15.889, 9.864], [-0.251, 7.083, 9.864], [0.261, 16.396, 10.015], [4.339, 7.59, 10.015], [1.501, 9.789, 9.232], [5.58, 0.983, 9.232], [6.16, 10.721, 8.947], [3.207, 1.915, 8.947], [1.354, 15.91, 8.93], [5.432, 7.104, 8.93], [6.147, 13.187, 8.369], [3.194, 4.381, 8.369], [3.709, 12.384, 8.479], [0.756, 3.578, 8.479], [1.309, 14.39, 8.367], [5.388, 5.584, 8.367], [3.894, 10.088, 8.968], [0.941, 1.282, 8.968], [5.524, 15.648, 8.183], [2.572, 6.842, 8.183], [1.241, 17.03, 7.728], [5.32, 8.224, 7.728], [0.509, 9.664, 6.802], [4.588, 0.858, 6.802], [5.055, 13.892, 6.354], [2.102, 5.086, 6.354], [0.898, 11.998, 6.811], [4.977, 3.192, 6.811], [2.644, 13.29, 6.644], [6.723, 4.484, 6.644], [5.242, 15.512, 6.583], [2.289, 6.706, 6.583], [3.21, 9.609, 6.786], [0.258, 0.803, 6.786], [5.569, 9.374, 5.5], [2.617, 0.568, 5.5], [3.898, 16.265, 6.141], [0.946, 7.459, 6.141], [-0.388, 16.039, 5.8], [3.69, 7.233, 5.8], [4.414, 8.622, 6.276], [0.335, 17.428, 6.276], [6.412, 20.387, 21.528], [8.806, 21.873, 22.732], [6.609, 24.987, 22.409], [11.246, 23.293, 21.849], [8.952, 26.578, 21.654], [6.928, 29.819, 22.463], [11.527, 28.266, 22.43], [9.343, 31.331, 21.889], [7.264, 34.706, 22.627], [11.81, 33.382, 21.96], [10.828, 18.561, 22.352], [6.214, 18.158, 22.576], [8.555, 19.505, 22.594], [6.478, 22.593, 22.617], [11.119, 20.951, 22.567], [8.985, 24.255, 22.589], [6.809, 27.407, 22.575], [11.293, 25.787, 22.548], [9.167, 28.889, 22.595], [7.069, 32.276, 22.592], [11.756, 30.824, 22.64], [9.442, 33.714, 22.596], [7.359, 18.674, 24.535], [9.834, 20.227, 24.506], [7.689, 23.464, 24.512], [12.269, 21.824, 24.453], [10.137, 25.049, 24.473], [8.002, 28.222, 24.495], [5.553, 26.632, 24.462], [10.454, 29.847, 24.424], [8.322, 33.03, 24.518], [5.913, 31.471, 24.524], [10.803, 34.654, 24.384], [12.09, 19.43, 24.556], [7.503, 21.04, 24.578], [12.419, 24.227, 24.518], [10.03, 22.661, 24.589], [7.854, 25.839, 24.504], [5.713, 29.047, 24.546], [10.308, 27.436, 24.54], [8.21, 30.648, 24.466], [6.005, 33.863, 24.534], [10.627, 32.26, 24.493], [9.66, 17.842, 24.565], [6.291, 20.24, 26.501], [8.746, 21.841, 26.501], [6.623, 25.043, 26.501], [11.2, 23.442, 26.501], [9.078, 26.644, 26.501], [6.955, 29.846, 26.501], [11.532, 28.245, 26.501], [9.41, 31.447, 26.501], [7.287, 34.65, 26.501], [11.864, 33.048, 26.501], [10.868, 18.639, 26.501], [6.125, 17.838, 26.501], [8.58, 19.439, 26.501], [6.457, 22.641, 26.501], [11.034, 21.04, 26.501], [8.912, 24.242, 26.501], [6.789, 27.445, 26.501], [11.366, 25.844, 26.501], [9.244, 29.046, 26.501], [7.121, 32.248, 26.501], [11.698, 30.647, 26.501], [9.576, 33.849, 26.501], [7.352, 18.639, 28.522], [9.807, 20.24, 28.522], [7.684, 23.442, 28.522], [12.261, 21.841, 28.522], [10.139, 25.043, 28.522], [8.017, 28.245, 28.522], [5.562, 26.644, 28.522], [10.471, 29.846, 28.522], [8.349, 33.048, 28.522], [5.894, 31.447, 28.522], [10.803, 34.65, 28.522], [12.095, 19.439, 28.522], [7.518, 21.04, 28.522], [12.427, 24.242, 28.522], [9.973, 22.641, 28.522], [7.85, 25.844, 28.522], [5.728, 29.046, 28.522], [10.305, 27.445, 28.522], [8.183, 30.647, 28.522], [6.06, 33.849, 28.522], [10.637, 32.248, 28.522], [9.641, 17.838, 28.522]]}, "notes_on_the_results": {"warnings": ["The first layer has been pulled out of shape. For 1 of its 11 Al, the nearest atom of the film's other layers is 3.30 Å away, against 2.50 Å as it was laid. Parting the film just behind that layer wasn't calculated.", "The ceramic's top, from which the height is taken, is at its highest O, and 0.39 Å above the bare face's. Of the atoms in its outer 1 Å, 4 of 8 O have risen by 0.12 to 0.41 Å, 2 of 4 La have risen by 0.15 to 0.19 Å and 1 of 8 O has sunk by 0.38 Å. The rest have kept their heights within 0.1 Å.", "By PET-MAD's energies of known phases, these two would react, by 0.10 eV an atom. This is their contact before any new phase has grown."]}, "run_times": ["search of a film's placings with PET-MAD (216 atoms): 184 s on 16 vCPUs (Intel Xeon).", "r²SCAN+rVV10 relaxation of a slab, 5 runs (88 to 216 atoms): 98 to 2,304 s each on 16 vCPUs (AMD EPYC, Intel Xeon).", "r²SCAN+rVV10 levels of a slab (216 atoms): 277 s on 16 vCPUs (Intel Xeon)."]}